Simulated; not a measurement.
{"formula": "C12H8F2OS", "space_group": "P-1", "property": "effective masses", "method": {"name": "r²SCAN+rVV10 without spin–orbit coupling or phonons, as the bare bands' conductivity masses, averaged over each edge's carriers at 300 K", "program": "The DFT code and BoltzTraP2 26.3.1"}, "notes": ["A carrier's mass is the harmonic mean over directions.", "The distance to the next band is the least at one k-point, among the states within 0.1 eV of the edge.", "A density-of-states mass gives the effective density of states at 300 K, and can lie under the conductivity mass where a band isn't parabolic.", "Values are capped at 50 mₑ. A heavier mass is only rough, and the interpolation's noise can make it far too light.", "Coordinates of k are in the reciprocal axes of the conventional cell.", "The remaining notes are on the crystal's structure and ground state.", "In a crystal of molecules, the gap in r²SCAN+rVV10 was typically 35 to 45% narrower than by G₀W₀ in our tests."], "structure": {"cell": {"a": 6.769, "b": 8.596, "c": 8.732, "alpha": 110.18, "beta": 95.48, "gamma": 88.51}, "sites": [["C", "2i", 0.1501, 0.2114, 0.1247], ["C", "2i", 0.1689, 0.1983, 0.2798], ["C", "2i", 0.1733, 0.364, 0.1053], ["C", "2i", 0.2119, 0.3361, 0.4199], ["C", "2i", 0.2136, 0.4979, 0.2463], ["C", "2i", 0.235, 0.4902, 0.4046], ["C", "2i", 0.2762, 0.6503, 0.5358], ["C", "2i", 0.2808, 0.7855, 0.4814], ["C", "2i", 0.3079, 0.6823, 0.7037], ["C", "2i", 0.3105, 0.9473, 0.5828], ["C", "2i", 0.3418, 0.8445, 0.8093], ["C", "2i", 0.3424, 0.9758, 0.7504], ["H", "2i", 0.1144, 0.1031, 0.0172], ["H", "2i", 0.1467, 0.0783, 0.2905], ["H", "2i", 0.1584, 0.3755, -0.015], ["H", "2i", 0.2246, 0.3248, 0.5402], ["H", "2i", 0.3062, 0.5816, 0.7517], ["H", "2i", 0.3105, 0.0488, 0.5362], ["H", "2i", 0.3656, 0.8683, 0.9398], ["H", "2i", 0.3687, 0.1016, 0.8334], ["O", "2i", 0.2346, 0.7868, 0.1436], ["S", "2i", 0.2422, 0.7074, 0.2648], ["F", "2i", -0.0107, 0.7308, 0.2851], ["F", "2i", 0.4953, 0.6742, 0.2615]], "relaxed_in": "r²SCAN+rVV10", "starting_structure": "a measured one from the Crystallography Open Database"}, "values": {"electron_mass_mₑ": 5.7, "electron_masses_by_direction_mₑ": {"at 24° from a": 4.0, "at 10° from [111]": 4.9, "at 7° from [01−1]": 14}, "electron_density_of_states_mass_mₑ": 5.1, "effective_density_of_conduction_states_at_300_K_per_cm3": 2.9e+20, "conduction_bottom_at": "zone-boundary point k = (0.5, 0, −0.5)", "distance_to_the_next_conduction_band_eV": 0.14, "hole_mass_mₑ": 5.5, "hole_masses_by_direction_mₑ": {"at 18° from [011]": 2.9, "at 14° from a": 5.4, "at 2° from [01−1]": "over 50"}, "hole_density_of_states_mass_mₑ": 7.0, "effective_density_of_valence_states_at_300_K_per_cm3": 4.6e+20, "valence_top_at": "zone-boundary point k = (0, 0.5, 0)", "distance_to_the_next_valence_band_eV": 0.38}, "ground_state": {"method": "r²SCAN+rVV10", "program": "dft", "energy_above_hull_meV_per_atom": 290, "magnetic_order": "none"}, "notes_on_the_results": {"notes": ["Holes, whose edge lies at the zone-boundary point k = (0, 0.5, 0): 2.87 mₑ at 18° from [011], 5.37 at 14° from a and 84 at 2° from [01−1], with a harmonic mean of 5.49. Their density-of-states mass, with all bands and valleys, is 6.98 mₑ. At the edge's own wavevector, the next band lies 0.55 eV lower. Among the states within 0.1 eV of the edge, that vertical distance falls to about 0.38 eV."], "on_the_method": {"known_error": "We have no test on crystals of molecules or on bands as narrow as its electrons' and holes', whose masses depend strongly on the functional, and whose real carriers often hop as small polarons."}}, "run_times": {"this_property": ["r²SCAN+rVV10 single point with band energies, 5 runs (48 atoms, 24 k-points): from 7 s (bands at 1 k-point) to 42 s (bands at 297 k-points) on 16 vCPUs, summing to 1.9 min.", "BoltzTraP2, band interpolation and Boltzmann transport (48 atoms, 4 bands, 318 irreducible k-points): 2 s on 4 vCPUs (Intel Xeon).", "Together these used 31 vCPU-minutes."]}}